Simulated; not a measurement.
{"formula": "K5AuP2", "space_group": "P6_3/mmc", "property": "point defect", "of": {"defect": "interstitial H"}, "method": {"name": "HSE06 supercell at one k-point, with the atoms held where r²SCAN+rVV10 left them after a search in PBEsol, and corrected for its size", "program": "VASP 6.6.1, with our DFT code for the band gap and the permittivities, and pydefect 0.10.1 for the correction", "known_error": "Hydrogen's levels were 0.09 eV from measured ones on average in eight semiconductors."}, "notes": ["Charges from +1 to −3 were calculated, in a supercell of 48 atoms whose images lie 9.7 Å apart. There, at one mean-value k-point, away from Γ, VASP relaxed 16 defect structures with PBEsol, and then, with r²SCAN+rVV10, the best at each charge that the defect held. A relaxation stops, often at its first step in the second functional, once it is predicted to gain under 4 meV more in the first or 8 meV in the second, and that gain is counted. One that runs out of steps may have up to 50 meV left. The size correction (after Kumagai and Oba) uses a static permittivity of 7.5 to 19.8 by axis.", "VASP then ran HSE06 on three of the defect's structures and on the perfect cell, with the atoms held. Those are the states that were stable in r²SCAN or might become so, and the hybrid hasn't tested any other charge. The valence-band top is the perfect cell's highest level, moved by r²SCAN's step from its k-point to the true top, and the gap of 1.2 eV is HSE06's by our DFT code. These values leave out spin–orbit coupling, which hardly changes the ground state's gap.", "Only its likeliest places were calculated, so a lower one may have been missed. Only the nearest neighbours are listed, so longer bonds may be left out."], "caution": "Some of these results are doubtful; see the notes after them.", "structure": {"cell": {"a": 5.597, "c": 18.645}, "sites": [["K", "2c", "1/3", "2/3", 0.25], ["K", "4e", 0, 0, 0.1466], ["K", "4f", "1/3", "2/3", 0.049], ["Au", "2d", "1/3", "2/3", 0.75], ["P", "4f", "1/3", "2/3", 0.6221]], "relaxed_in": "r²SCAN+rVV10", "starting_structure": "a measured one from the Crystallography Open Database"}, "values": {"host_band_gap_eV": 1.23, "stable_charges": [1, -1], "transition_levels": [{"charges": "+1/-1", "above_valence_band_eV": 0.74, "below_conduction_band_eV": 0.49}]}, "ground_state": {"method": "r²SCAN+rVV10", "program": "our DFT code", "energy_above_hull_meV_per_atom": 0, "magnetic_order": "none"}, "notes_on_the_results": {"notes": ["As the Fermi level rises through the gap, the defect's charge goes from +1 to −1. (+1/−1) lies 0.74 eV above the valence-band top and 0.49 eV below the conduction-band bottom. It takes more than one electron at once (negative U), and there the charge 0 lies 0.45 eV higher by a hydrogen-like estimate.", "Counting from the valence-band top, the study from r²SCAN+rVV10's energies, in the same gap, has (+1/−1) unsettled at 0.63 eV.", "At a charge of +1, it has 1 P at 1.45 Å. At a charge of −1, it has 4 K at 2.56 to 3.03 Å.", "The remaining notes are on the crystal's structure and ground state.", "At its size, the gap in r²SCAN+rVV10 is typically 20 to 40% too narrow, by our tests, and can be under half the real one."]}, "run_times": {"this_property": ["Our DFT code, r²SCAN single point, 2 runs (16 atoms): 14 s (32 k-points) and 22 s (98 k-points) on 4 vCPUs (AMD EPYC).", "Our DFT code, r²SCAN single point with band energies (16 atoms, 72 k-points, bands at 47 k-points): 10 s on 16 vCPUs (AMD EPYC).", "Our DFT code, r²SCAN single point with band energies (16 atoms, 72 k-points, bands at 8 k-points): 22 s on 4 vCPUs (AMD EPYC).", "Our DFT code, HSE06 single point with band energies (16 atoms, 50 k-points, bands at 1 k-point): 73 s on 32 vCPUs (AMD EPYC).", "Our DFT code, r²SCAN single point with band energies (16 atoms, 54 k-points, bands at 4 k-points): 12 s on 4 vCPUs (AMD EPYC).", "Our DFT code, r²SCAN DFPT Γ-point phonons, permittivity and Born charges with their ground state (16 atoms, 72 k-points, further k-points of its own for the field's response): 91 s on 16 vCPUs (AMD EPYC).", "Our DFT code, r²SCAN DFPT Γ-point phonons with their ground state (16 atoms, 243 k-points): 1.7 min on 16 vCPUs (AMD EPYC).", "pydefect, finite-size charge corrections, 19 runs: 2 to 4 s each on 4 vCPUs, summing to 54 s.", "Its runs, timed or not, include those on the perfect crystal, and the semilocal search for the defect's structures."]}}